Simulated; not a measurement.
{"property": "binding energies and charge levels of a defect pair", "host": "crystalline InGaZnO₄, with Ga and Zn ordered in rows", "formula": "InGaZnO4", "space_group": "P2/m", "defect": "Sn on a site of In next to W on a site of In", "symbol": "Sn_In–W_In", "method": "The defects' values and the gaps are calculated by DFT, and not measured. The main ones are the hybrid HSE06's, with PBE0's and r²SCAN's beside them where those were obtained. The program is the DFT code, a plane-wave PAW code, at 420 eV, with one mean-value k-point in each supercell. In every functional the cell is held at r²SCAN's lattice, and the host's sites and the distances between them are r²SCAN's. At each charge r²SCAN relaxed many starts in the small cell (sites, bonds made or broken, spins and random moves), and the best of those in the main cell. HSE06 then relaxed the best few at the charges that might be stable, with further starts where a carrier might settle on one atom. PBE0, whose gap is wider, relaxed HSE06's lowest states again. Charged cells have Kumagai and Oba's correction (Phys. Rev. B 89, 195205), by our own code, with the static permittivity. Band edges are the perfect crystal's in the same functional, a hybrid's from a coarse mesh plus r²SCAN's change to a fine one, and they aren't shifted to the measured gap. As a check of the size, r²SCAN's lowest structures were relaxed again in the large cell. There is no spin–orbit coupling, dispersion term or vibrational energy. Each run's spin is collinear and fixed. Open shells with no net spin were tried only on dangling bonds in a covalent crystal, or where some moments had turned over by themselves. Holes on separate anions were mostly tried only with parallel spins, so their net spin is undecided.", "known_error": "Against 60 measured levels of pairs, most of them in Si and none a deep one in an oxide, this method's HSE06 missed by 0.09 eV on average and by at most 0.42, so close levels or spins may be in the wrong order, and 14 of the 60 came out metastable or at or beyond a band's edge. Against 18 measured binding energies HSE06 missed by 0.21 eV on average and by at most 0.74, nearly always binding too strongly. Other functionals' values weren't checked against measurements. Levels in wide-gap oxides and nitrides are probably less sure, since they move with the share of exact exchange. The large cell moved about 95% of r²SCAN's levels and bindings by 0.09 eV or less, though it tends to move a layered host's further. Searching 61 defects again, with three times the random moves, found a lower state in HSE06 for 5 of them, by 0.2 to 0.5 eV, and at 7 of 183 stable charges.", "definitions": "The two parts are nearest neighbours of their kinds of site, and an interstitial lies beside its partner or on an atom beside it. A binding energy is the separate parts' energy less the pair's, so it's positive where they attract. At a fixed charge the parts share it in the cheapest way that their counted states allow, which may leave a hole (h⁺) or an electron (e⁻) to the crystal. At a given Fermi level each has its own stable charge, and electrons come and go at that level. A neutral defect is the lowest of its neutral state and its charged ones with their carriers given to the crystal, at the band's edge or self-trapped. Each charge has the lowest sites, shape and spin that were found for it, so a level may join states on unlike sites. Levels are thermodynamic. Stable charges, structures and unlabelled values are HSE06's. A level at or just beyond an edge is of a localised state, and may lie inside the real gap, above all where HSE06's is too narrow. Another functional's values are for the same charges, from its own valence band, and may lie outside its own gap. They're left out where no such state was obtained in it, or its lowest isn't counted. A state isn't counted if a carrier has over 30% of its weight spread on the far half of the atoms, so shallow, hydrogen-like levels are missing, and such a donor or acceptor shows as charged across the gap. Nor is one in which the host breaks down at an extreme charge, by joining its anions with more holes than the parts bring or by further atoms leaving their sites, though most that have a milder charge's shape do count, as do most pairs with v_O at +2. Such states weren't searched in full. A state's energy is its cell's less the perfect cell's, with its electrons exchanged at the valence band's top and no reservoir for its atoms. Its nearest atoms are in Å from its middle. An atom's moment is the spin in its share of the cell, which can be a neighbour's dangling bond's. A small v is a vacancy.", "notes_with_values_in_HSE06_unless_they_name_another_method": ["Some of these results are doubtful; see the notes after them."], "band_gap_eV": {"HSE06": 2.98, "PBE0": 3.68, "r2SCAN": 1.78}, "binding_energies": {"at_fixed_charge": [{"reaction": "Sn_In(+1) + W_In(+3) → Sn_In–W_In(+4)", "binding_eV": {"HSE06": -0.88, "PBE0": -0.88, "r2SCAN": -0.91, "r2SCAN_in_the_large_cell": -0.83}}, {"reaction": "Sn_In(+1) + W_In(+2) → Sn_In–W_In(+3)", "binding_eV": {"HSE06": -0.69, "PBE0": -0.69, "r2SCAN": -0.72, "r2SCAN_in_the_large_cell": -0.69}}, {"reaction": "Sn_In(+1) + W_In(+1) → Sn_In–W_In(+2)", "binding_eV": {"HSE06": -0.37, "PBE0": -0.37, "r2SCAN": -0.35, "r2SCAN_in_the_large_cell": -0.33}}], "by_fermi_level_in_HSE06": [{"fermi_level": "the valence band's top", "reaction": "Sn_In(+1) + W_In(+3) → Sn_In–W_In(+4)", "binding_eV": {"HSE06": -0.88}}, {"fermi_level": "mid-gap", "reaction": "Sn_In(+1) + W_In(+3) → Sn_In–W_In(+4)", "binding_eV": {"HSE06": -0.88}}, {"fermi_level": "the conduction band's bottom", "reaction": "Sn_In(+1) + W_In(+1) → Sn_In–W_In(+2)", "binding_eV": {"HSE06": -0.37}}], "between_neutral_defects_in_HSE06": {"binding_eV": {"HSE06": -0.37}, "with_their_carriers_in_the_crystal": ["Sn_In–W_In(+2)", "Sn_In(+1)", "W_In(+1)"]}}, "stable_charges_in_HSE06": [4, 3, 2], "charge_transition_levels": [{"transition": "(+4/+3)", "above_valence_band_eV": {"HSE06": 1.84, "PBE0": 2.22, "r2SCAN": 1.03, "r2SCAN_in_the_large_cell": 1.0}, "below_conduction_band_in_HSE06_eV": 1.14}, {"transition": "(+3/+2)", "above_valence_band_eV": {"HSE06": 2.27, "PBE0": 2.65, "r2SCAN": 1.42, "r2SCAN_in_the_large_cell": 1.43}, "below_conduction_band_in_HSE06_eV": 0.71}], "levels_at_or_just_beyond_an_edge_in_HSE06": [{"transition": "(+2/+1)", "above_valence_band_eV": {"HSE06": 2.99, "PBE0": 3.38, "r2SCAN": 2.08}, "below_conduction_band_in_HSE06_eV": 0.0, "below_conduction_band_in_PBE0_eV": 0.31}], "parts_alone": {"Sn_In": {"stable_charges_in_HSE06": [1], "charge_transition_levels": []}, "W_In": {"stable_charges_in_HSE06": [3, 2, 1], "charge_transition_levels": [{"transition": "(+3/+2)", "above_valence_band_eV": {"HSE06": 2.03, "PBE0": 2.41, "r2SCAN": 1.22, "r2SCAN_in_the_large_cell": 1.14}, "below_conduction_band_in_HSE06_eV": 0.95}, {"transition": "(+2/+1)", "above_valence_band_eV": {"HSE06": 2.59, "PBE0": 2.97, "r2SCAN": 1.79, "r2SCAN_in_the_large_cell": 1.79}, "below_conduction_band_in_HSE06_eV": 0.39}]}}, "states": [{"method": "HSE06", "charge": 4, "stable_for_fermi_levels_eV": [0.0, 1.84], "net_spin_μB": 0, "structure": "One Sn lies on a 6-fold site of In, with 6 O at 2.05 to 2.15 Å. One W lies on a 6-fold site of In, with 6 O at 1.81 to 2.13 Å. Those two atoms are 3.34 Å apart. Of the host's other atoms, these have drawn together: In–O from 3.38 to 2.33 Å. Of the host's other atoms, these have drawn apart: O–In from 2.23 to 2.98 Å.", "energy_eV": {"HSE06": -5218.823}, "of_which_Kumagai_Oba_correction_eV": 2.086, "nearest_atoms": ["Sn 1.67 -0.01 -0.01", "W -1.67 0.01 0.01", "O -2.81 0.86 1.13", "O -2.93 -0.81 -1.00", "O -1.42 -1.55 1.03", "O -1.53 1.63 -1.07", "O 3.23 -0.90 -0.99", "O 1.63 -1.83 0.96", "O 1.71 1.82 -0.96", "O 0.01 0.83 0.96", "O 3.22 0.89 1.13", "O -0.02 -0.80 -1.08", "O -3.17 -2.81 2.71", "O -5.02 -0.13 -2.79"], "next_state_found": {"method": "HSE06", "higher_by_eV": {"HSE06": 0.15}, "net_spin_μB": 0, "structure": "One Sn lies on a 6-fold site of In, with 6 O at 2.02 to 2.17 Å. One W lies on a 6-fold site of In, with 6 O at 1.80 to 2.18 Å. Those two atoms are 3.34 Å apart. Of the host's other atoms, these have drawn together: In–O from 3.38 to 2.38 Å and In–O from 3.38 to 2.40 Å."}}, {"method": "HSE06", "charge": 3, "stable_for_fermi_levels_eV": [1.84, 2.27], "net_spin_μB": 1, "structure": "One Sn lies on a 6-fold site of In, with 6 O at 2.05 to 2.16 Å. One W lies on a 6-fold site of In, with 6 O at 1.90 to 2.08 Å. Those two atoms are 3.31 Å apart. Its largest moments, in μB, are 0.76 on W.", "energy_eV": {"HSE06": -5216.98}, "of_which_Kumagai_Oba_correction_eV": 1.255, "nearest_atoms": ["Sn 0.83 -1.43 0.00", "W -0.83 1.43 0.00", "O -2.23 0.57 -0.96", "O 0.62 2.21 0.96", "O -2.29 2.31 1.06", "O -0.85 3.14 -1.07", "O 2.38 -0.49 0.97", "O -0.76 -2.31 -0.96", "O 0.66 0.44 -1.06", "O -0.71 -0.35 1.06", "O 2.37 -2.31 -1.09", "O 0.82 -3.22 1.10"], "next_state_found": {"method": "HSE06", "higher_by_eV": {"HSE06": 0.04}, "net_spin_μB": 1, "structure": "One Sn lies on a 6-fold site of In, with 6 O at 2.05 to 2.16 Å. One W lies on a 6-fold site of In, with 6 O at 1.90 to 2.10 Å. Those two atoms are 3.32 Å apart. Its largest moments, in μB, are 0.75 on W."}}, {"method": "HSE06", "charge": 2, "stable_for_fermi_levels_eV": [2.27, 2.98], "net_spin_μB": 2, "structure": "One W lies on a 6-fold site of In, with 6 O at 2.04 to 2.09 Å. One Sn lies on a 6-fold site of In, with 6 O at 2.06 to 2.12 Å. Those two atoms are 3.31 Å apart. Its largest moments, in μB, are 1.50 on W.", "energy_eV": {"HSE06": -5214.711}, "of_which_Kumagai_Oba_correction_eV": 0.606, "nearest_atoms": ["W 0.83 -1.43 0.00", "Sn -0.83 1.43 0.00", "O 0.84 -3.23 0.95", "O 2.32 -0.55 1.07", "O -0.69 -2.28 -1.07", "O 2.39 -2.34 -0.95", "O -2.40 2.29 1.00", "O -0.79 3.24 -1.00", "O 0.75 0.42 -0.96", "O -0.75 -0.44 0.96", "O -2.38 0.50 -1.08", "O 0.77 2.31 1.08"], "next_state_found": {"method": "HSE06", "higher_by_eV": {"HSE06": 0.06}, "net_spin_μB": 2, "structure": "One Sn lies on a 6-fold site of In, with 6 O at 2.06 to 2.16 Å. One W lies on a 6-fold site of In, with 6 O at 2.01 to 2.14 Å. Those two atoms are 3.32 Å apart. Its largest moments, in μB, are 1.52 on W."}}, {"method": "HSE06", "charge": 1, "stable_for_fermi_levels_eV": null, "net_spin_μB": 3, "structure": "One W lies on a 6-fold site of In, with 6 O at 2.10 to 2.15 Å. One Sn lies on a 6-fold site of In, with 6 O at 2.07 to 2.13 Å. Those two atoms are 3.30 Å apart. Its largest moments, in μB, are 2.25 on W.", "energy_eV": {"HSE06": -5211.723}, "of_which_Kumagai_Oba_correction_eV": 0.172}, {"method": "HSE06", "charge": 0, "stable_for_fermi_levels_eV": null, "net_spin_μB": 2, "structure": "One W lies on a 6-fold site of In, with 6 O at 1.93 to 2.15 Å. One Sn lies on a 6-fold site of In, with 6 O at 2.17 to 2.65 Å. Those two atoms are 3.47 Å apart. Its largest moments, in μB, are 1.51 on W.", "energy_eV": {"HSE06": -5208.219}, "of_which_Kumagai_Oba_correction_eV": 0}], "search": {"charges_tried": [0, 1, 2, 3, 4, 5], "r2SCAN_relaxations_in_the_small_cell": 350, "r2SCAN_relaxations_in_the_main_cell": 36, "HSE06_relaxations": 16}, "host_crystal": {"lattice": "relaxed in r²SCAN", "primitive_cell_Å": ["6.6339 0.0247 0.0277", "-1.6478 2.8541 0.0000", "1.6985 0.9806 8.6079"], "atoms_Å": ["Ga 1.6543 2.8578 0.0470", "In 1.6927 2.8800 5.5759", "Ga 0.0327 1.9216 2.4968", "O 1.6350 2.8467 2.2002", "O 0.0520 1.9327 0.3436", "O 6.6606 1.9428 4.4664", "O 5.0066 0.9878 6.7130", "Zn 1.6929 0.9774 8.5639", "In 5.0097 2.8923 5.5897", "Zn 3.3403 1.9285 2.5878", "O 5.0529 2.9173 2.3209", "O 3.2680 1.8868 0.2505", "O 3.3670 1.9440 4.5695", "O 1.6662 0.9620 6.5822"], "static_permittivity_in_r2SCAN_xx_yy_zz": [9.2, 9.1, 17.2], "supercells": {"small": {"atoms": 84, "nearest_image_Å": 9.9}, "main": {"atoms": 168, "nearest_image_Å": 13.2, "matrix": [[-2, -3, 1], [0, 3, -1], [-1, -3, -1]], "k_point": [0.147, 0.187, -0.292]}, "large": {"atoms": 336, "nearest_image_Å": 17.3}}}, "notes_on_the_results": {"notes_with_values_in_HSE06_unless_they_name_another_method": ["Sn_In–W_In(+4) fits a point charge poorly, so its correction may be off by 0.2 eV, by a rough estimate.", "W_In(+3) fits a point charge poorly, so its correction may be off by 0.2 eV, by a rough estimate."]}, "run_times": ["search of many r²SCAN relaxations, four at a time, in the small cell, 11 runs (84 atoms): 496 to 4,199 s each on 16 vCPUs (AMD EPYC).", "r²SCAN relaxation, in the main cell, 37 runs: 86 to 379 s each on 8 vCPUs (AMD EPYC).", "HSE06 band edges, in the primitive cell (14 atoms): 20 s on 32 vCPUs (AMD EPYC).", "r²SCAN band edges, in the primitive cell, 2 runs (14 atoms): 8 to 75 s each on 32 vCPUs (AMD EPYC).", "HSE06 relaxation, in the main cell, 17 runs: 7 to 27 s each on one H100.", "r²SCAN relaxation, in the large cell: 64 s on 32 vCPUs (AMD EPYC).", "r²SCAN relaxation, in the large cell, 4 runs: 9 to 27 s each on one H100.", "PBE0 relaxation, in the main cell, 5 runs: 7 to 13 s each on one H100.", "PBE0 band edges, in the primitive cell (14 atoms): 19 s on 32 vCPUs (AMD EPYC)."]}